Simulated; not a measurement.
{"formula": "FeNi6Rh", "space_group": "P4/mmm", "property": "relaxed structure and formation energy", "method": {"name": "r²SCAN", "program": "dft", "known_error": "On magnetic metals in our tests, it missed measured formation enthalpies by 0.08 eV per atom and volumes by 2% on average. Its competing phases and elements may have used any of our builds. Put on one zero, their energies agreed within 0.13 meV per atom in nine of ten, but about one magnetic run in fifty ended in another state."}, "notes": ["A learned potential took the relaxation's first steps, and DFT finished it. No distortion of lower symmetry was looked for, except any that an order of spins or orbitals brings, so the crystal may be unstable against one.", "The hull is built from a list of measured and predicted phases of these elements, in the same method. Most of those were relaxed by a learned potential and then loosely by DFT, which in a few left the potential's cell as it was.", "In our tests the cohesive energies of 22 transition metals missed by 0.4 eV per atom on average, and a compound carries its elements' errors in proportion.", "The states at the Fermi level are averaged over about 0.1 eV.", "A label such as Ni1 counts that element's sites, in the structure's order.", "The formation energy is relative to ferromagnetic bcc Fe, ferromagnetic fcc Ni and fcc Rh.", "Our list of phases has no other structure of this formula, so none was compared.", "r²SCAN puts the magnetic metals Cr, Fe and Co too low in energy beside many of their compounds, so one that has been made can seem unstable, most of all where that element is among its competing phases. In our tests, the formation energies of CoSb, Co₂P, Zr₂Co, HfCo₂, FeGe, FeSi and Cr₃Si lay about 0.1 to 0.2 eV per atom above measured ones, but those of Pt's alloys with Cr or Fe (CrPt₃, FePt, FePt₃ and Fe₃Pt) lay about as far below.", "The calculation leaves out spin–orbit coupling, which is strong on Rh, and can change or remove the moments, and with them the order and any gap.", "r²SCAN can give a metal moments that are too large, or that the real one lacks, and can choose the wrong order."], "values": {"formation_energy_eV_per_atom": -0.04, "energy_above_hull_meV_per_atom": 29, "cohesive_energy_eV_per_atom": 4.79, "band_gap_eV": 0.0, "states_at_fermi_level_per_eV_per_atom": 0.99, "unenhanced_sommerfeld_coefficient_mJ_per_K2_per_mol_of_atoms": 2.33, "density_g_per_cm3": 9.46, "volume_Å3_per_atom": 11.21, "magnetic_order": "ferromagnetic", "kind_of_order_is_decided_in_this_method": true, "net_moment_μB_per_formula_unit": 8.68, "dimensions_of_bonding": 3, "is_polar": false, "nearest_neighbours_Å": {"Ni–Ni": 2.48, "Fe–Ni": 2.49, "Ni–Rh": 2.52}, "neighbours": {"Fe": "12 Ni (8 at 2.49 and 4 at 2.52 Å) [cuboctahedron]", "Ni1": "8 Ni at 2.51 Å, 2 Fe at 2.52 Å and 2 Rh at 2.52 Å [cuboctahedron]", "Ni2": "8 Ni (2 at 2.48, 4 at 2.51 and 2 at 2.56 Å), 2 Fe at 2.49 Å and 2 Rh at 2.53 Å [cuboctahedron]", "Rh": "12 Ni (4 at 2.52 and 8 at 2.53 Å) [cuboctahedron]"}, "shortest_distances_of_other_pairs_Å": {"Fe–Fe": 3.53, "Rh–Rh": 3.53, "Fe–Rh": 3.56}, "lowest_mixture_of_other_formulas": [{"formula": "Fe2Ni5Rh", "space_group": "Pbam", "share_of_atoms": 0.4, "formation_energy_eV_per_atom": -0.136, "structure_is_from": "Alexandria"}, {"formula": "Ni4Rh", "space_group": "I4/m", "share_of_atoms": 0.375, "formation_energy_eV_per_atom": -0.002, "structure_is_from": "Alexandria"}, {"formula": "FeNi8", "space_group": "I4/mmm", "share_of_atoms": 0.225, "formation_energy_eV_per_atom": -0.06, "structure_is_from": "Alexandria"}], "energy_above_that_mixture_meV_per_atom": 29}, "structure": {"cell": {"a": 5.038, "c": 3.532}, "sites": [["Fe", "1a", 0, 0, 0], ["Ni", "2f", 0, 0.5, 0], ["Ni", "4k", 0.2459, 0.2459, 0.5], ["Rh", "1c", 0.5, 0.5, 0]], "relaxed_in": "r²SCAN", "before_relaxation": {"source": "a calculated one from the Alexandria database", "space_group": "P4/mmm", "cell": {"a": 5.092, "c": 3.566}, "sites": [["Fe", "1a", 0, 0, 0], ["Ni", "2f", 0, 0.5, 0], ["Ni", "4k", 0.2454, 0.2454, 0.5], ["Rh", "1c", 0.5, 0.5, 0]]}}, "run_times": {"relaxation_and_ground_state": ["The learned potential PET-OMat, first guess at the structure, which DFT may not use (8 atoms): 11 s on 4 vCPUs (Intel Xeon).", "r²SCAN single point, 8 runs: from 10 s (8 atoms, 504 k-points, light settings) to 57 s (16 atoms, 256 k-points, spin-polarised, light settings) on 4 vCPUs (Intel Xeon), summing to 3.8 min.", "r²SCAN single point, 3 runs (spin-polarised): from 22 s (16 atoms, 252 k-points, light settings) to 93 s (32 atoms, 128 k-points, light settings) on 16 vCPUs (Intel Xeon), summing to 2.8 min.", "r²SCAN relaxation, 2 runs (spin-polarised, 5 steps): 20 s (8 atoms, 432 k-points) and 52 s (16 atoms, 216 k-points) on 16 vCPUs (Intel Xeon).", "r²SCAN single point, 2 runs (spin-polarised, light settings): 63 s (16 atoms, 256 k-points) and 2.2 min (32 atoms, 128 k-points) on 16 vCPUs (Intel Xeon).", "r²SCAN single point (16 atoms, 252 k-points, spin-polarised, light settings): 63 s on 4 vCPUs (Intel Xeon).", "r²SCAN single point with band energies (8 atoms, 980 k-points, bands at 228 k-points, spin-polarised): 26 s on 16 vCPUs (Intel Xeon).", "Together these used 2.4 vCPU-hours."]}}